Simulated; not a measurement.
{"formula": "RbFeRu2O8", "space_group": "C2/m", "property": "magnetocrystalline anisotropy and orbital moments", "method": {"name": "r²SCAN with spin–orbit coupling, in the projected form, by second variation, and then self-consistently", "program": "dft", "known_error": "Our tests hardly cover such a crystal, and so don't give its error. r²SCAN has no unique form for spins that can tilt. On 60 random magnets with small cells, in the DFT code but with older PAW data and coarser k-meshes, the spin–orbit part in its multicollinear form, which we trust less, differed from the projected form's by a median of 21%, and had the other sign for 6."}, "notes": ["These values belong to the calculated collinear order, which may well not be the real one, and another order would have others.", "With 4d and 5d ions we have set three insulators against measurements, whose sizes are uncertain by a factor of two or three. For SrRu₂O₆ and NaOsO₃ r²SCAN gave the measured easy axis, but a smaller size, by up to about five times, or fifteen with canting left out. For (NH₄)₂ReF₆, with rubidium standing in for its ammonium, it gave about twice the size that a powder's susceptibility suggests, and the other sign.", "The anisotropy is for 0 K, and includes the dipolar energy. We haven't tested the orbital moments against measurements.", "An element's sites are numbered as they come in the structure.", "The remaining notes are on the crystal's structure and ground state.", "r²SCAN+U can choose the wrong magnetic order, or give one to a crystal that really has none."], "caution": "Some of these results are doubtful; see the notes after them.", "structure": {"cell": {"a": 8.431, "b": 5.732, "c": 8.147, "beta": 97.92}, "sites": [["Rb", "2a", 0, 0, 0], ["Fe", "2c", 0, 0, 0.5], ["Ru", "4i", 0.3892, 0, 0.7016], ["O", "4i", 0.2344, 0, 0.5299], ["O", "4i", 0.3201, 0, 0.891], ["O", "8j", -0.0038, 0.244, 0.3201]], "relaxed_in": "r²SCAN+U (U = 2.5 eV on Fe)", "starting_structure": "a calculated one from the Alexandria database"}, "values": {"anisotropy_constant_MJ_per_m3": 0.36, "anisotropy_energy_meV_per_magnetic_atom": 0.15, "easy_axis": "[1 0 −0.61]", "hard_axis": "[0.65 0 1]", "direction_is_clear_of_the_known_error": null, "orbital_moments_μB": {"spins along [1 0 −0.61]": {"Fe": 0.041, "Ru": -0.046, "O1": 0.013, "O2": -0.004, "O3": 0.005}, "spins along b": {"Fe": 0.034, "Ru": -0.048, "O1": 0.009, "O2": 0.014, "O3": -0.003}}}, "ground_state": {"method": "r²SCAN+U", "program": "dft", "energy_above_hull_meV_per_atom": 91, "magnetic_order": "antiferromagnetic", "kind_of_order_is_decided_in_this_method": false}, "notes_on_the_results": {"notes": ["In the calculated order, spins are opposed in all of the Fe–Ru pairs at 3.46 Å and in all at 3.49 Å. The real crystal's pattern can be another.", "These values may be far off, even in sign, since it is an insulator whose Ru has 2 of one spin's d orbitals, and none of the other's, over 80% full.", "Spin–orbit coupling is added to the collinear state by second variation, and then self-consistently. In r²SCAN the spin moments within atomic spheres are Fe ±3.62, Ru ±0.65, O1 ±0.11, O2 ±0.16, O3 ±0.07 μB. This calculation leaves out the U, so its moments and gap differ from the ground state's. The magnetic atoms are taken to be those of Fe and Ru. Without spin–orbit coupling, and on a rough k-mesh, the gap is about 0.4 eV. With the coupling, the narrowest in the self-consistent runs is 0.41 eV.", "The easiest direction comes out as [1 0 −0.61]. Spins along b cost 0.147 meV per magnetic atom more, and along [0.65 0 1], the hardest, 0.316. The barrier between the first two is K = 0.362 MJ/m³. In our tests on insulators semilocal functionals have missed by as much as this K, so which direction is easiest is in some doubt.", "In meV per magnetic atom, the energy along b less that along [1 0 −0.61] is made of +0.144 from spin–orbit coupling in second variation, −0.001 from making it self-consistent and +0.003 from the dipolar fields between the atoms (without a sample's shape). Half the change in each element's spin–orbit energy is Rb −0.001, Fe +0.050, Ru +0.081, O +0.011. That splits what two elements cause together equally between them, and would add up to the first part if second order were exact.", "Orbital moments are means over a site's atoms, projected on orthogonalised (Löwdin) atomic orbitals, in second variation, and positive where parallel to the atom's spin.", "The dipolar part is summed over the spin density of the run without spin–orbit coupling. It leaves out each atom's field on itself, taking an atom to be all the points that lie nearest to it. With touching spheres as the atoms, it would be +0.002 meV per magnetic atom, in place of +0.003.", "In its projected form, r²SCAN sees the spin density only along the direction that is being tested, so a tilt of the spins away from that direction has no exchange field.", "The finest k-mesh has 400 points, with a smearing of 0.05 eV. The directions are compared by their free energies at that smearing. The PAW data and the cutoff, of 594 eV, are the defaults of the DFT code.", "The remaining notes are on the crystal's structure and ground state.", "The magnetic order is undecided, since the lowest states are too close to rank with confidence.", "The gap depends on the order: in r²SCAN+U and on the same k-points, another state, with a net moment of 1.0 μB per formula unit, has a gap that is 0.06 eV narrower.", "The crystal has moments on Ru, which has no U, and in our tests on such compounds the gap in r²SCAN+U was typically a third of HSE06's.", "The ground state leaves out spin–orbit coupling, which is strong on Ru, and can change or remove the moments, and with them the order and any gap."]}, "run_times": {"this_property": ["r²SCAN single point (24 atoms, 50 k-points, spin-polarised): 27 s on 16 vCPUs (Intel Xeon).", "NumPy and SciPy, dipolar sum over the spin density: 14 s on 16 vCPUs (Intel Xeon).", "r²SCAN single point with force-theorem magnetic anisotropy, continued from the converged state, 2 runs (24 atoms, 50 k-points, spin-polarised): 68 s and 3.3 min (400-point k-mesh for the non-self-consistent bands) on 16 vCPUs (Intel Xeon).", "r²SCAN+SOC single point, 4 runs (24 atoms, 400 k-points, non-collinear): 4.8 to 5.3 min each on 16 vCPUs (Intel Xeon), summing to 20 min.", "Together these used 6.8 vCPU-hours."]}}